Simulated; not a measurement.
{"formula": "Mg5InSn6", "space_group": "Immm", "property": "plasma frequency and Fermi velocity", "method": {"name": "r²SCAN", "program": "The DFT code and BoltzTraP2 26.3.1", "known_error": "In our tests on 28 metals, its plasma frequencies missed the measured ones by 13% in the median and were mostly too high, most of all in the magnets Fe and FeSn, at 1.7 and 2.6 times the measured."}, "notes": ["The sums over the Fermi surface are at 300 K, without spin–orbit coupling. The plasma frequency is Drude's, unscreened. All electrons are taken to have one mean free path λ, which isn't calculated. Correlations that make electrons heavier are left out.", "The remaining notes are on the crystal's structure and ground state.", "r²SCAN puts grey tin, the reference for Sn, about 0.1 eV per atom too far below white tin, the metal (against the real difference in Mehl et al., arXiv:2010.07168). So a metal's formation energy can be about 0.1 eV too high for each Sn atom, as our fit to measured intermetallics also finds, with a wide scatter. That changes its energy above the hull only where elemental Sn is a competing phase."], "caution": "Some of these results are doubtful; see the notes after them.", "values": {"plasma_frequency_eV": 7.29, "rms_fermi_velocity_1e5_m_per_s": 11.2, "resistivity_times_mean_free_path_1e-16_ohm_m2": 11.1, "lowest_plasma_frequency_eV": 5.86, "highest_plasma_frequency_eV": 8.69, "resistivity_times_mean_free_path_along_best_axis_1e-16_ohm_m2": 8.39, "resistivity_times_mean_free_path_along_worst_axis_1e-16_ohm_m2": 15.3}, "structure": {"cell": {"a": 4.836, "b": 8.728, "c": 13.664}, "sites": [["Mg", "2a", 0, 0, 0], ["Mg", "4i", 0, 0, 0.3428], ["Mg", "4j", 0.5, 0, 0.1738], ["In", "2d", 0.5, 0, 0.5], ["Sn", "4h", 0, 0.2662, 0.5], ["Sn", "8l", 0, 0.2411, 0.1695]], "relaxed_in": "r²SCAN", "starting_structure": "a calculated one from the Alexandria database"}, "ground_state": {"method": "r²SCAN", "program": "dft", "energy_above_hull_meV_per_atom": 122, "magnetic_order": "none"}, "notes_on_the_results": {"notes": ["The plasma frequency is 8.69 eV along a, 7.05 along c and 5.86 along b, with a root mean square of 7.29. On their own k-mesh, these sums have 0.39 states per eV and atom at the Fermi level.", "The resistivity times λ is 8.39 × 10⁻¹⁶ Ω m² along a, 11.6 along c and 15.3 along b, with a harmonic mean of 11.1.", "A check of the slopes at some points suggests that the interpolation makes the plasma frequency about 3% too low.", "The remaining notes are on the crystal's structure and ground state.", "The crystal's relaxation began in space group C2/m with 12 atoms in the primitive cell, and ended within 0.03 Å of the higher symmetry of space group Immm."]}, "run_times": {"this_property": ["r²SCAN single point with band energies, 22 runs (12 atoms, 192 k-points): from 10 s (bands at 54 k-points) to 85 s (bands at 2,194 k-points) on 16 vCPUs, summing to 18 min.", "BoltzTraP2, band interpolation and Boltzmann transport, 5 runs (12 atoms, 7 bands): from 6 s (54 irreducible k-points) to 27 s (2,349 irreducible k-points) on 4 vCPUs (AMD EPYC), summing to 71 s.", "BoltzTraP2, band interpolation and Boltzmann transport, 2 runs (12 atoms, 7 bands): 2.6 min (6,581 irreducible k-points) and 14 min (13,883 irreducible k-points) on 32 vCPUs.", "Together these used 14 vCPU-hours."]}}